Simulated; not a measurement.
{"material": "P6₃/mmc Tm(0001) on P4/mmm Sr₂Nb₅O₉(001)", "family": "joints between two conductors", "design": {"substrate": "Sr2Nb5O9", "film": "Tm", "fit": 1}, "method": "One abrupt interface between two stoichiometric slabs in vacuum, at 0 K, with the film strained to the substrate. Indices are on the axes of each space group's standard setting. Each crystal was relaxed beforehand in r²SCAN+rVV10 in VASP. The learned potential PET-MAD ranked its faces and endings, and with D3 chose the arrangement, and but for magnetic metals and some other magnets set the film's thinning and inner displacements and each slab's far face, which DFT holds as they are. r²SCAN+rVV10 in our DFT code (PAW, 480 eV, dipole correction) relaxed up to 6 Å on each side of the interface, and the same atoms of each slab alone, for up to three pairs of endings. The values are those of the pair with the highest work of separation less the cost of its two cuts, which is the potential's less what the bare slabs gain in DFT.", "check_against_measurements": {"summary": "The works were compared with published values for 30 pairs. The 6 pairs of solid elements, whose values rest on estimated surface energies, were 0.27 J/m² off (root mean square), but the 24 of a metal on a carbide, nitride or boride, mostly measured as liquid drops and then raised by 28% (the median by which the solid metals' calculated surface energies exceed their liquids' measured surface tensions), were 1.3 J/m² too high on average, and their differences hardly beat predicting none (1.15 against 1.26 J/m²). The work functions of 41 faces, nearly all of elements, were 0.31 eV off, and 0.11 eV too low on average. Works between other compounds, and the distance, are unchecked. About a fifth of the library was added after this comparison: most of its magnets, ordered alloys and semimetals, every crystal of over 24 atoms, and those with Pr, Nd or a noble gas.", "properties": {"work of separation": {"bar": "missed, with an error in a change of 1.18 J/m², against a bar of 0.45 and 1.44 for predicting no change", "least_change_taken_as_resolved": "1.45 J/m²"}, "contact potential": {"bar": "missed, with an error in a change of 0.41 eV, against a bar of 0.30 and 0.82 for predicting no change", "least_change_taken_as_resolved": "0.45 eV"}}}, "known_limit": "Where our DFT code holds a lanthanide's 4f shell in the core, it uses pslibrary's PAW files with an added f projector. That projector was set by agreement with VASP, so a repeat in VASP isn't wholly independent.", "warnings": ["The 4f electrons of Tm are held in the core, as for a trivalent atom, by pslibrary's PAW files with an added f projector that was set by agreement with VASP.", "Nothing tests how far the two crystals would react in time, or whether this interface could be grown. Other faces, endings or oxygen contents can give very different values."], "substrate": {"formula": "Sr2Nb5O9", "space_group": "P4/mmm", "lattice_lengths_A": [4.14, 4.14, 12.001], "face": "(001)", "cells_in_the_ending": 1, "outer_planes_before_relaxing": "NbO₂, Nb₂O at 2.1 Å", "on_the_relaxed_bare_face": "each element's outermost atom lies at a depth of 0.0 Å for O, 0.1 Å for Nb and 5.9 Å for Sr", "bare_work_function_eV": 2.93}, "film": {"formula": "Tm", "space_group": "P6_3/mmc", "lattice_lengths_A": [3.548, 3.548, 5.491], "face": "(0001)", "cells_in_the_ending": 1, "outer_planes_before_relaxing": "Tm, Tm at 2.7 Å", "note": "The lattice lengths are the unstrained crystal's, and the bare levels the strained film's.", "bare_work_function_eV": 3.57}, "fit": "5 cells of Tm(0001) on 3 of Sr₂Nb₅O₉(001), with [1-100] along [110], in 51.4 Å² and 73 atoms; the film is strained by −1.0% and −4.7% in the plane and +2.5% along its normal", "values": {"work_of_separation_J_per_m2": 2.48, "shortest_distance_across_A": 2.28, "contact_potential_eV": 0.64}, "standard_errors": {}, "definitions": {"work_of_separation_J_per_m2": "The energy to part the interface into two relaxed slabs, with the film still strained.", "shortest_distance_across_A": "The shortest distance between an atom of the substrate and one of the film.", "contact_potential_eV": "The film's work function less the substrate's, on the bare faces that join."}, "search": ["the learned potential PET-MAD, with D3's dispersion, relaxed 32 placings of 2 pairs of endings, and has a work of separation of 2.33 J/m² for this one", "Sr₂Nb₅O₉ ends, before relaxing and in one cell of its face, in NbO₂, Nb₂O at 2.1 Å", "Tm ends, before relaxing and in one cell of its face, in Tm, Tm at 2.7 Å", "the potential has no spin, and was given Y in place of Tm"], "other_endings": ["in the same DFT with Sr₂Nb₅O₉ ending in SrO, NbO₂ at 2.0 Å, which ranks 0.70 J/m² behind: contact potential +2.05 eV and work of separation 1.76 J/m², with a bare work function of 1.52 eV for Sr₂Nb₅O₉ and Tm–O nearest across (its joined cell's furthest atom, of Tm, moved 1.15 Å)"], "bonding": "shortest distance across 2.28 Å (Tm–O, the film's atom first); contacts within 1.17 times their covalent radii and 0.7 Å of both atoms' shortest: Tm–O 11.7 per nm² at 2.28–2.30 Å, Tm–Nb 5.8 per nm² at 2.79–2.96 Å", "structure": {"cell_A": [[4.14, 4.14, 0.0], [-8.28, 4.14, 0.0], [0.0, 0.0, 38.4]], "symbols": "Sr O Nb O O O Sr O O Nb Nb Nb O Nb O O Sr O Nb O O O Sr O O Nb Nb Nb O Nb O O Sr O Nb O O O Sr O O Nb Nb Nb O Nb O O Tm Tm Tm Tm Tm Tm Tm Tm Tm Tm Tm Tm Tm Tm Tm Tm Tm Tm Tm Tm Tm Tm Tm Tm Tm", "substrate_atoms": 48, "positions_from_the_learned_potential_A": [[-4.12, 4.14, 7.45], [-2.09, 6.19, 7.12], [-2.07, 6.21, 9.07], [-4.14, 6.21, 9.06], [-2.06, 4.14, 9.06], [-2.08, 6.2, 11.02], [-4.14, 4.14, 11.25], [-4.14, 6.21, 12.94], [-2.07, 4.14, 12.97], [-2.07, 6.21, 13.14], [-4.14, 6.2, 15.09], [-2.07, 4.14, 15.12], [-4.14, 4.13, 15.1], [-2.05, 6.23, 17.15], [-4.15, 6.28, 17.22], [-2.16, 4.16, 17.25], [-8.26, 4.14, 7.45], [2.05, 2.05, 7.12], [-6.21, 6.21, 9.07], [-0.0, 2.07, 9.06], [-6.2, 4.14, 9.06], [2.06, 2.06, 11.02], [-8.28, 4.14, 11.25], [-0.0, 2.07, 12.96], [-6.21, 4.14, 12.96], [-6.21, 6.21, 13.14], [-0.02, 2.07, 15.09], [-6.21, 4.11, 15.09], [-4.14, 8.28, 15.09], [-6.24, 6.17, 17.06], [0.01, 2.11, 17.25], [-6.17, 4.14, 17.25], [0.02, 4.14, 7.45], [-2.09, 2.05, 7.12], [-2.07, 2.07, 9.07], [-0.0, 6.21, 9.06], [2.08, 4.14, 9.06], [-2.08, 2.06, 11.02], [0.01, 4.14, 11.25], [-0.0, 6.2, 12.97], [2.07, 4.14, 12.94], [-2.07, 2.07, 13.14], [-4.13, 2.06, 15.12], [2.07, 4.13, 15.09], [-0.0, 4.14, 15.1], [-2.04, 2.08, 17.15], [0.03, 6.12, 17.25], [2.15, 4.13, 17.22], [-0.13, 2.32, 31.28], [-6.52, 5.88, 28.43], [-0.13, 2.33, 25.46], [-6.47, 5.93, 22.53], [0.06, 2.43, 19.6], [-2.61, 4.81, 31.28], [-0.72, 4.22, 28.43], [-2.62, 4.82, 25.46], [-0.74, 4.23, 22.58], [-2.57, 4.48, 19.58], [0.7, 5.64, 31.28], [-1.55, 0.91, 28.43], [0.7, 5.65, 25.46], [-1.54, 0.92, 22.37], [0.35, 5.7, 19.57], [-5.1, 7.29, 31.28], [-3.2, 6.71, 28.43], [-5.1, 7.3, 25.46], [-3.2, 6.73, 22.37], [-4.84, 7.56, 19.13], [-5.92, 3.98, 31.28], [-4.03, 3.39, 28.43], [-5.93, 3.99, 25.46], [-4.04, 3.39, 22.58], [-5.84, 4.19, 19.6]], "relaxed_positions_A": [[-4.12, 4.14, 7.45], [-2.09, 6.19, 7.12], [-2.07, 6.21, 9.07], [-4.14, 6.21, 9.06], [-2.06, 4.14, 9.06], [-2.08, 6.2, 11.02], [-4.14, 4.14, 11.25], [-4.14, 6.21, 12.95], [-2.08, 4.14, 12.98], [-2.07, 6.2, 13.13], [-4.14, 6.2, 15.09], [-2.08, 4.14, 15.14], [-4.14, 4.13, 15.11], [-2.07, 6.24, 17.15], [-4.16, 6.33, 17.19], [-2.17, 4.16, 17.26], [-8.26, 4.14, 7.45], [2.05, 2.05, 7.12], [-6.21, 6.21, 9.07], [-0.0, 2.07, 9.06], [-6.2, 4.14, 9.06], [2.06, 2.06, 11.02], [-8.28, 4.14, 11.25], [-0.0, 2.07, 12.97], [-6.2, 4.14, 12.97], [-6.21, 6.21, 13.12], [-0.01, 2.07, 15.1], [-6.21, 4.13, 15.09], [-4.14, 8.28, 15.08], [-6.26, 6.16, 17.05], [-0.0, 2.11, 17.26], [-6.17, 4.13, 17.26], [0.02, 4.14, 7.45], [-2.09, 2.05, 7.12], [-2.07, 2.07, 9.07], [-0.0, 6.21, 9.06], [2.08, 4.14, 9.06], [-2.08, 2.06, 11.02], [0.01, 4.14, 11.25], [-0.0, 6.2, 12.98], [2.07, 4.14, 12.94], [-2.08, 2.07, 13.13], [-4.14, 2.06, 15.14], [2.06, 4.14, 15.08], [-0.0, 4.14, 15.11], [-2.04, 2.07, 17.15], [0.02, 6.11, 17.26], [2.19, 4.12, 17.18], [-0.16, 2.31, 30.85], [-6.55, 5.86, 27.99], [-0.17, 2.32, 25.02], [-6.53, 5.9, 22.39], [0.11, 2.46, 19.51], [-2.65, 4.79, 30.85], [-0.76, 4.21, 27.99], [-2.65, 4.8, 25.02], [-0.75, 4.21, 22.34], [-2.52, 4.48, 19.48], [0.67, 5.62, 30.85], [-1.58, 0.89, 27.99], [0.66, 5.63, 25.02], [-1.58, 0.88, 22.1], [0.34, 5.76, 19.49], [-5.13, 7.28, 30.85], [-3.24, 6.69, 27.99], [-5.14, 7.29, 25.02], [-3.26, 6.71, 22.1], [-4.86, 7.58, 18.99], [-5.96, 3.96, 30.85], [-4.07, 3.38, 27.99], [-5.96, 3.97, 25.02], [-4.08, 3.39, 22.34], [-5.82, 4.25, 19.52]], "largest_force_eV_per_A": 0.071}, "run_times": ["structure search with the learned potential PET-MAD and D3 (73 atoms): 137 s on 16 vCPUs (AMD EPYC).", "r²SCAN+rVV10 relaxation of a slab in our DFT code, 2 runs (48 to 73 atoms): 122 to 2,143 s each on 16 vCPUs (AMD EPYC).", "r²SCAN+rVV10 single point of a slab in our DFT code, 2 runs (48 to 73 atoms): 265 to 2,079 s each on 16 vCPUs (AMD EPYC, Intel Xeon).", "r²SCAN+rVV10 relaxation of a slab in our DFT code, 3 runs (25 to 73 atoms): 42 to 199 s each on 16 vCPUs (AMD EPYC, Intel Xeon).", "r²SCAN+rVV10 single point of a slab in our DFT code, 3 runs (25 to 73 atoms): 71 to 150 s each on 16 vCPUs (AMD EPYC, Intel Xeon)."]}